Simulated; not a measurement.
{"formula": "Ga8SbAs7", "space_group": "F-43m", "property": "phonon-limited carrier mobility", "of": {"carriers": "electrons"}, "method": {"name": "An attempt at the Boltzmann equation with all phonons and electron–phonon matrix elements in PBEsol at the structure given", "program": "ABINIT 10.8.3"}, "notes": ["The remaining notes are on the crystal's structure and ground state.", "With spin–orbit coupling a gap in r²SCAN is usually too narrow, so it needn't be nearer the real one than the gap without."], "caution": "Some of these results are doubtful; see the notes after them.", "values": {"drift_mobility_300K_cm2_per_V_s": null}, "structure": {"cell": {"a": 11.455}, "sites": [["Ga", "16e", 0.1295, 0.1295, 0.1295], ["Ga", "16e", 0.6247, 0.6247, 0.6247], ["Sb", "4a", 0, 0, 0], ["As", "4b", 0.5, 0.5, 0.5], ["As", "24g", 0.0001, 0.25, 0.25]], "relaxed_in": "r²SCAN", "starting_structure": "an ordered model of a disordered alloy, made by putting other elements into a structure from the Materials Project or the Crystallography Open Database and relaxing it with the learned potential PET-OMat"}, "ground_state": {"method": "r²SCAN", "program": "our DFT code", "energy_above_hull_meV_per_atom": 18, "magnetic_order": "none"}, "notes_on_the_results": {"notes": ["No value is given, since we calculate the scattering in PBEsol, in which this crystal's valence and conduction bands overlap or lie under 0.1 eV apart, or else meet once spin–orbit coupling is added.", "The remaining notes are on the crystal's structure and ground state.", "Without spin–orbit coupling, a narrow gap in r²SCAN of a compound of Sb, Te, Hg or Tl can be too wide as well as too narrow."], "on_the_method": {"known_error": "It leaves out defects, dopants, polarons and two-phonon scattering, and our tests, in which ten mobilities came out 0.7 to 3.2 times those measured, had no run that failed a check, as this one did."}}, "run_times": {"this_property": ["ABINIT, PBEsol search for band valleys with its ground state (16 atoms): 18 min on 32 vCPUs (Intel Xeon)."]}}